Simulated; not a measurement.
{"formula": "MgGeP2", "space_group": "P-4m2", "property": "electric field gradients and quadrupole couplings", "method": {"name": "r²SCAN", "program": "dft", "known_error": "In our tests on 74 crystals, 83 quadrupole couplings of various elements lay typically 10% from the measured ones, and within 25% four times in five, though small ones can be far off."}, "notes": ["The gradients are for atoms at rest. Vzz is the tensor's principal value of largest size. A coupling is the size of eQVzz/h, for the isotope's tabulated quadrupole moment Q (Stone, IAEA, INDC(NDS)-0833, 2021)."], "structure": {"cell": {"a": 3.85, "c": 5.927}, "sites": [["Mg", "1a", 0, 0, 0], ["Ge", "1c", 0.5, 0.5, 0.5], ["P", "2g", 0, 0.5, 0.2693]], "relaxed_in": "r²SCAN", "starting_structure": "a calculated one from the Materials Project"}, "values": {"sites": {"Mg": {"Vzz_1e21_V_per_m2": -1.31, "asymmetry": 0.0, "Vzz_axis": "along c", "isotope": "25Mg", "quadrupole_coupling_size_MHz": 6.31, "highest_NQR_line_MHz": 1.89}, "Ge": {"Vzz_1e21_V_per_m2": 0.75, "asymmetry": 0.0, "isotope": "73Ge", "quadrupole_coupling_size_MHz": 3.58, "highest_NQR_line_MHz": 0.596}, "P": {"Vzz_1e21_V_per_m2": -11.8, "asymmetry": 0.66}}}, "ground_state": {"method": "r²SCAN", "program": "dft", "energy_above_hull_meV_per_atom": 72, "magnetic_order": "none"}, "notes_on_the_results": {"notes": ["The remaining notes are on the crystal's structure and ground state.", "Another structure of this formula, one from the Materials Project in space group I-42d, lies 68 meV per atom below the crystal.", "At its size, the gap in r²SCAN is typically 20 to 40% too narrow, by our tests, and can be under half the real one."]}, "run_times": {"this_property": ["r²SCAN single point with electric field gradients (4 atoms, 400 k-points): 6 s on 4 vCPUs (AMD EPYC)."]}}